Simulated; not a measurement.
{"material": "amorphous Al₀.₅B₀.₅O₀.₃₃N₀.₇₈ on Si", "family": "amorphous insulators on silicon, germanium and other cubic channels", "design": {"channel": "Si", "host": "Al", "guest": "B", "share": 0.5, "nitrogen": 0.7}, "what": "one periodic stack of amorphous Al₀.₅B₀.₅O₀.₃₃N₀.₇₈ and Si(001), with two interfaces", "formula": "Al39B39N70O28Si88", "method": "A stack is periodic, with two abrupt interfaces on Si(001), and has no native oxide, interlayer, hydrogen or fixed charge. The insulator has just enough extra anions to take the electrons of the faces' cut bonds. The insulator was melted and quenched between the faces by the learned potential PET-MAD, with every mass set to 25 u, under restraints that keep the channel whole, its back bonds free of anions, the anions apart and the film unpolarised. Then r²SCAN relaxed it for up to about eight steps at one k-point, with the channel's inner planes held, and lined up the two sides by the potentials at their atoms. The insulator's edges are medians over 6 cells of the glass alone, which PET-MAD quenched and r²SCAN relaxed. They are from PBE0 with 1/ε∞ of exact exchange, in one snapshot of PET-MAD's zero-point and 300 K vibrations. The channel's edges are HSE06's at r²SCAN's lattice, with the valence edge raised as spin–orbit coupling raises r²SCAN's. The code is our DFT code, but for the channel's lattice and spin–orbit shift and the glass's ε∞, which are VASP's.", "check_against_measurements": {"summary": "This method failed its check, against internal photoemission from one group on 12 channels and photoemission from seven groups on silicon. Between channels, a change in the insulator's conduction edge over the channel's valence edge was 0.68 eV off (root mean square), where 0.5 was allowed and predicting no change gives 0.70. A change of insulator was 0.69 eV off for electrons, against 0.64, and 0.87 for holes, against 0.92. Without silica, both were about twice as far off as predicting no change. Against internal photoemission, the conduction edges of insulators other than silica lay 0.5 eV too low on silicon, on average, and 0.5 eV too high on germanium. Barriers for holes were 0.7 eV too high on average, and Al₂O₃'s and HfO₂'s on silicon 0.9 to 2.3 eV too high. Nine of the alloy channels weren't compared, SiGe among them. The channel's gap, which the barrier for electrons subtracts, is unchecked, as are the density, the permittivity and the bonds.", "properties": {}}, "caveats": ["The potential feels no long-range field, and it sets where the ions near the interface end up, and so the interface's dipole. Melting eight pairs again in r²SCAN moved their mean barriers by up to 0.7 eV, and the standard errors leave that out.", "A stack has a gap if r²SCAN gives it over 0.3 eV at its one k-point. The others are averaged in, and the mean is unsound if they are the majority.", "By our own rule, a cell is partly crystallised if its cations' strongest Bragg peak is over half a perfect crystal's. Glassy ones have 0.15 to 0.4 of it, and some lie between.", "The hybrid's gaps of these glasses can miss those of real films by about 2 eV either way. Silica's is 9.9 eV against a measured 8.9 (Afanas'ev and Stesmans, 2000)."], "against_photoemission": "This very pair wasn't compared. In the check's AlN on Si, the insulator's conduction edge over the channel's valence edge is 1.70 eV below one group's measured value, and the barrier for holes is 0.53 eV below what follows from that group's gap of the insulator. Nitrogen moves the valence edge, and this design may miss by another amount.", "this_stack": {"electron_barrier_ev": 1.604, "hole_barrier_ev": 2.548, "r2scan_gap_at_one_k_point_ev": 0.391}, "mean_of_all_stacks": {"electron_barrier_ev": 2.005, "hole_barrier_ev": 2.148, "percent_with_a_gap": 60.0}, "partly_crystallised": false, "strongest_bragg_peak_of_the_cations": 0.165, "mean_atom_of_the_channel_faces": {"bonds_to_insulator_anions": 1.875, "bonds_to_insulator_cations": 0.25, "bonds_along_the_face": 0.125, "share_with_under_four_bonds": 0.0}, "largest_force_left_ev_angstrom": 0.097, "quench_ps": 13.8, "structure_from_learned_potential": {"lattice_angstrom": [[10.88, 0.0, 0.0], [0.0, 10.88, 0.0], [0.0, 0.0, 31.736]], "sites_fractional": [["Si", 0.0541, 0.0387, 0.434], ["Si", 0.253, 0.2553, 0.4245], ["Si", 0.9448, 0.4651, 0.4287], ["Si", 0.2854, 0.8025, 0.431], ["Si", 0.4892, 0.9945, 0.4186], ["Si", 0.8021, 0.2933, 0.4348], ["Si", 0.5197, 0.5076, 0.4298], ["Si", 0.7212, 0.725, 0.4289], ["Si", 0.1203, 0.3897, 0.3883], ["Si", 0.376, 0.1346, 0.3792], ["Si", 0.134, 0.8866, 0.386], ["Si", 0.3733, 0.6294, 0.3908], ["Si", 0.6363, 0.3698, 0.388], ["Si", 0.8873, 0.1308, 0.3922], ["Si", 0.6285, 0.8705, 0.3829], ["Si", 0.8685, 0.6235, 0.3849], ["Si", 0.0043, 0.2524, 0.3448], ["Si", 0.2508, 0.0044, 0.3404], ["Si", 0.0021, 0.7538, 0.3454], ["Si", 0.2506, 0.5072, 0.345], ["Si", 0.5089, 0.2568, 0.3419], ["Si", 0.7595, 0.0043, 0.3456], ["Si", 0.498, 0.7457, 0.3432], ["Si", 0.7477, 0.4992, 0.3419], ["Si", 0.125, 0.125, 0.3], ["Si", 0.375, 0.375, 0.3], ["Si", 0.125, 0.625, 0.3], ["Si", 0.375, 0.875, 0.3], ["Si", 0.625, 0.125, 0.3], ["Si", 0.875, 0.375, 0.3], ["Si", 0.625, 0.625, 0.3], ["Si", 0.875, 0.875, 0.3], ["Si", 0.0, 0.0, 0.2571], ["Si", 0.25, 0.25, 0.2571], ["Si", 0.0, 0.5, 0.2571], ["Si", 0.25, 0.75, 0.2571], ["Si", 0.5, 0.0, 0.2571], ["Si", 0.75, 0.25, 0.2571], ["Si", 0.5, 0.5, 0.2571], ["Si", 0.75, 0.75, 0.2571], ["Si", 0.125, 0.375, 0.2143], ["Si", 0.375, 0.125, 0.2143], ["Si", 0.125, 0.875, 0.2143], ["Si", 0.375, 0.625, 0.2143], ["Si", 0.625, 0.375, 0.2143], ["Si", 0.875, 0.125, 0.2143], ["Si", 0.625, 0.875, 0.2143], ["Si", 0.875, 0.625, 0.2143], ["Si", 0.0, 0.25, 0.1714], ["Si", 0.25, 0.0, 0.1714], ["Si", 0.0, 0.75, 0.1714], ["Si", 0.25, 0.5, 0.1714], ["Si", 0.5, 0.25, 0.1714], ["Si", 0.75, 0.0, 0.1714], ["Si", 0.5, 0.75, 0.1714], ["Si", 0.75, 0.5, 0.1714], ["Si", 0.125, 0.125, 0.1286], ["Si", 0.375, 0.375, 0.1286], ["Si", 0.125, 0.625, 0.1286], ["Si", 0.375, 0.875, 0.1286], ["Si", 0.625, 0.125, 0.1286], ["Si", 0.875, 0.375, 0.1286], ["Si", 0.625, 0.625, 0.1286], ["Si", 0.875, 0.875, 0.1286], ["Si", 0.0008, 0.0013, 0.0855], ["Si", 0.2479, 0.2494, 0.0828], ["Si", 0.0151, 0.4874, 0.0861], ["Si", 0.2491, 0.7471, 0.0871], ["Si", 0.513, 0.9917, 0.0843], ["Si", 0.7493, 0.2478, 0.084], ["Si", 0.5035, 0.5009, 0.0867], ["Si", 0.7506, 0.7453, 0.0838], ["Si", 0.1246, 0.37, 0.0334], ["Si", 0.3896, 0.1247, 0.0458], ["Si", 0.1328, 0.8792, 0.0445], ["Si", 0.3708, 0.6184, 0.0456], ["Si", 0.634, 0.3876, 0.0427], ["Si", 0.8741, 0.1174, 0.0402], ["Si", 0.6293, 0.8629, 0.0346], ["Si", 0.888, 0.6122, 0.0483], ["Si", 0.9614, 0.2608, 0.9921], ["Si", 0.2851, 0.9805, 0.005], ["Si", 0.0036, 0.7469, 0.0075], ["Si", 0.2895, 0.4756, 0.9942], ["Si", 0.4983, 0.268, 0.0032], ["Si", 0.7928, 0.9604, 0.9935], ["Si", 0.465, 0.7557, 0.9986], ["Si", 0.7886, 0.4867, 0.9981], ["N", 0.9402, 0.5203, 0.4777], ["O", 0.1855, 0.5937, 0.5184], ["N", 0.9345, 0.7661, 0.6758], ["O", 0.8143, 0.6767, 0.7271], ["N", 0.072, 0.8681, 0.6281], ["Al", 0.7145, 0.3157, 0.9336], ["O", 0.7866, 0.0269, 0.9441], ["N", 0.1817, 0.1197, 0.5281], ["O", 0.6957, 0.5393, 0.5373], ["Al", 0.6154, 0.5896, 0.9328], ["O", 0.4626, 0.624, 0.5573], ["B", 0.2282, 0.6333, 0.6216], ["N", 0.7557, 0.5984, 0.9622], ["O", 0.3728, 0.4387, 0.7689], ["B", 0.5404, 0.7517, 0.7352], ["O", 0.3566, 0.7068, 0.8999], ["N", 0.8386, 0.7357, 0.8881], ["N", 0.2938, 0.0039, 0.5911], ["Al", 0.2662, 0.7921, 0.7885], ["Al", 0.9973, 0.1693, 0.8153], ["Al", 0.3845, 0.435, 0.6515], ["B", 0.0765, 0.431, 0.8312], ["N", 0.3738, 0.036, 0.695], ["N", 0.9318, 0.64, 0.5518], ["B", 0.9926, 0.9669, 0.741], ["Al", 0.0057, 0.8652, 0.8044], ["N", 0.5474, 0.1182, 0.6491], ["Al", 0.1866, 0.8621, 0.5884], ["B", 0.6353, 0.1768, 0.7557], ["B", 0.4795, 0.0177, 0.6651], ["Al", 0.4399, 0.8965, 0.5952], ["N", 0.0257, 0.1598, 0.9536], ["Al", 0.5904, 0.4799, 0.8579], ["N", 0.1161, 0.1769, 0.6671], ["Al", 0.0391, 0.517, 0.5239], ["B", 0.7426, 0.9088, 0.8234], ["B", 0.9112, 0.7602, 0.7205], ["B", 0.7528, 0.6669, 0.861], ["N", 0.4157, 0.8214, 0.8231], ["O", 0.4347, 0.5307, 0.8465], ["N", 0.1938, 0.7883, 0.476], ["N", 0.5914, 0.7092, 0.6918], ["Al", 0.1875, 0.289, 0.7046], ["B", 0.8845, 0.5187, 0.814], ["Al", 0.3816, 0.1789, 0.7285], ["Al", 0.3741, 0.9605, 0.9283], ["N", 0.3095, 0.269, 0.8268], ["N", 0.5339, 0.2424, 0.7359], ["N", 0.0955, 0.3185, 0.8032], ["N", 0.1038, 0.382, 0.5476], ["N", 0.2485, 0.062, 0.9586], ["Al", 0.8372, 0.2543, 0.5418], ["O", 0.6251, 0.6119, 0.4416], ["B", 0.014, 0.3783, 0.5802], ["O", 0.585, 0.089, 0.4397], ["N", 0.4931, 0.8944, 0.6485], ["B", 0.2369, 0.1142, 0.571], ["O", 0.6239, 0.5027, 0.7404], ["Al", 0.9431, 0.0647, 0.9113], ["N", 0.9409, 0.1029, 0.5415], ["B", 0.8979, 0.8452, 0.876], ["N", 0.9753, 0.0262, 0.7022], ["O", 0.381, 0.5478, 0.6923], ["Al", 0.5495, 0.5445, 0.692], ["Al", 0.0139, 0.3874, 0.7526], ["B", 0.0494, 0.7561, 0.6494], ["N", 0.2852, 0.9401, 0.8791], ["N", 0.6289, 0.3762, 0.8172], ["O", 0.7426, 0.1864, 0.7316], ["B", 0.3679, 0.6253, 0.5834], ["O", 0.5927, 0.9212, 0.5755], ["N", 0.5535, 0.4211, 0.6533], ["N", 0.7909, 0.9585, 0.6282], ["N", 0.1172, 0.6396, 0.6441], ["O", 0.1273, 0.6743, 0.8943], ["N", 0.9964, 0.9087, 0.8975], ["N", 0.7715, 0.2525, 0.4854], ["N", 0.2531, 0.5776, 0.9517], ["Al", 0.319, 0.4441, 0.8231], ["B", 0.0098, 0.1513, 0.697], ["N", 0.4335, 0.057, 0.8322], ["N", 0.3061, 0.2787, 0.4769], ["Al", 0.6721, 0.0628, 0.6142], ["N", 0.8467, 0.3542, 0.9703], ["N", 0.5862, 0.2174, 0.9598], ["N", 0.0338, 0.6679, 0.9618], ["O", 0.9602, 0.1507, 0.8664], ["N", 0.0575, 0.0286, 0.7823], ["B", 0.787, 0.8587, 0.5037], ["B", 0.3556, 0.9329, 0.7253], ["O", 0.4351, 0.2224, 0.8859], ["B", 0.2169, 0.1812, 0.4894], ["N", 0.5865, 0.7272, 0.7757], ["N", 0.9609, 0.2442, 0.7257], ["Al", 0.2843, 0.1245, 0.6481], ["Al", 0.7182, 0.6162, 0.7688], ["O", 0.8546, 0.2255, 0.7943], ["Al", 0.5371, 0.5093, 0.5288], ["N", 0.3979, 0.8978, 0.4433], ["Al", 0.8733, 0.6997, 0.9424], ["N", 0.057, 0.3653, 0.6249], ["B", 0.8612, 0.9987, 0.5318], ["N", 0.2613, 0.9409, 0.7573], ["N", 0.7932, 0.6099, 0.8216], ["Al", 0.7899, 0.6723, 0.6662], ["B", 0.3911, 0.1845, 0.8484], ["B", 0.9632, 0.7668, 0.5482], ["N", 0.9631, 0.8412, 0.7505], ["N", 0.4802, 0.6475, 0.9593], ["O", 0.9572, 0.4599, 0.8439], ["B", 0.3638, 0.6429, 0.9366], ["N", 0.4762, 0.4504, 0.4777], ["O", 0.3954, 0.3786, 0.5407], ["B", 0.1093, 0.8724, 0.4959], ["Al", 0.1466, 0.8488, 0.882], ["B", 0.1714, 0.7113, 0.5114], ["N", 0.1544, 0.153, 0.449], ["N", 0.7024, 0.1913, 0.5764], ["N", 0.1331, 0.7673, 0.8284], ["B", 0.8514, 0.2142, 0.7498], ["B", 0.1373, 0.6312, 0.9381], ["N", 0.3024, 0.7341, 0.5989], ["N", 0.8625, 0.86, 0.5454], ["N", 0.3426, 0.2796, 0.6791], ["B", 0.2161, 0.2541, 0.7963], ["N", 0.6351, 0.1273, 0.7969], ["Al", 0.4736, 0.32, 0.9272], ["B", 0.5051, 0.8107, 0.681], ["Al", 0.6363, 0.0895, 0.925], ["O", 0.7158, 0.2008, 0.8883], ["N", 0.3034, 0.5201, 0.6069], ["Al", 0.2745, 0.5334, 0.7333], ["N", 0.2297, 0.2207, 0.6003], ["B", 0.1218, 0.2558, 0.629], ["N", 0.371, 0.8714, 0.9796], ["O", 0.8998, 0.4841, 0.7722], ["N", 0.8858, 0.3948, 0.5695], ["N", 0.1704, 0.5209, 0.8361], ["N", 0.7757, 0.7534, 0.4787], ["B", 0.1416, 0.1178, 0.9558], ["Al", 0.713, 0.2392, 0.8312], ["Al", 0.7367, 0.843, 0.5912], ["O", 0.8857, 0.8368, 0.9832], ["Al", 0.8218, 0.5454, 0.5891], ["N", 0.1284, 0.4457, 0.7142], ["B", 0.6076, 0.1809, 0.551], ["O", 0.5387, 0.1566, 0.5198], ["Al", 0.5378, 0.3906, 0.7693], ["Al", 0.0317, 0.4965, 0.6601], ["N", 0.3896, 0.3623, 0.976], ["B", 0.3749, 0.9423, 0.8467], ["Al", 0.6687, 0.1169, 0.4838], ["N", 0.6, 0.4273, 0.9129], ["B", 0.3903, 0.3644, 0.4962], ["O", 0.8715, 0.5348, 0.6489], ["B", 0.5556, 0.0418, 0.8163], ["B", 0.5405, 0.8184, 0.8044], ["O", 0.5283, 0.9807, 0.9166], ["B", 0.0521, 0.0735, 0.5208], ["N", 0.4433, 0.8332, 0.7216], ["N", 0.0428, 0.9782, 0.4849], ["B", 0.1432, 0.6458, 0.8509], ["N", 0.8592, 0.8972, 0.8335], ["O", 0.2544, 0.6628, 0.7605], ["N", 0.6251, 0.6484, 0.8743], ["O", 0.7406, 0.6884, 0.6114], ["Al", 0.9338, 0.9335, 0.6544], ["Al", 0.4618, 0.6885, 0.8603], ["N", 0.6194, 0.9182, 0.8185], ["Al", 0.541, 0.2689, 0.6749], ["B", 0.1847, 0.0459, 0.7649], ["Al", 0.8181, 0.604, 0.5056], ["Al", 0.2534, 0.3818, 0.5708], ["N", 0.7616, 0.9878, 0.5022], ["N", 0.2294, 0.1787, 0.7563], ["N", 0.0955, 0.8061, 0.538]]}, "structure_after_r2scan": {"lattice_angstrom": [[10.88, 0.0, 0.0], [0.0, 10.88, 0.0], [0.0, 0.0, 31.736]], "sites_fractional": [["Si", 0.0463, 0.0372, 0.4341], ["Si", 0.2467, 0.2535, 0.425], ["Si", 0.9383, 0.4643, 0.4291], ["Si", 0.2776, 0.802, 0.4315], ["Si", 0.4854, 0.9929, 0.4181], ["Si", 0.7965, 0.2936, 0.4351], ["Si", 0.5128, 0.5066, 0.4302], ["Si", 0.7151, 0.723, 0.4293], ["Si", 0.1158, 0.3899, 0.3889], ["Si", 0.3699, 0.1362, 0.3791], ["Si", 0.1257, 0.8858, 0.3858], ["Si", 0.3684, 0.6291, 0.3907], ["Si", 0.6316, 0.369, 0.3885], ["Si", 0.8818, 0.1308, 0.3921], ["Si", 0.6276, 0.8678, 0.3823], ["Si", 0.8653, 0.6237, 0.385], ["Si", 0.0027, 0.2508, 0.345], ["Si", 0.2484, 0.0017, 0.3411], ["Si", 0.9988, 0.7509, 0.345], ["Si", 0.2478, 0.5049, 0.345], ["Si", 0.5068, 0.2549, 0.3422], ["Si", 0.7576, 0.0034, 0.3455], ["Si", 0.4954, 0.7441, 0.3435], ["Si", 0.7451, 0.4978, 0.3424], ["Si", 0.125, 0.125, 0.3], ["Si", 0.375, 0.375, 0.3], ["Si", 0.125, 0.625, 0.3], ["Si", 0.375, 0.875, 0.3], ["Si", 0.625, 0.125, 0.3], ["Si", 0.875, 0.375, 0.3], ["Si", 0.625, 0.625, 0.3], ["Si", 0.875, 0.875, 0.3], ["Si", 0.0, 0.0, 0.2571], ["Si", 0.25, 0.25, 0.2571], ["Si", 0.0, 0.5, 0.2571], ["Si", 0.25, 0.75, 0.2571], ["Si", 0.5, 0.0, 0.2571], ["Si", 0.75, 0.25, 0.2571], ["Si", 0.5, 0.5, 0.2571], ["Si", 0.75, 0.75, 0.2571], ["Si", 0.125, 0.375, 0.2143], ["Si", 0.375, 0.125, 0.2143], ["Si", 0.125, 0.875, 0.2143], ["Si", 0.375, 0.625, 0.2143], ["Si", 0.625, 0.375, 0.2143], ["Si", 0.875, 0.125, 0.2143], ["Si", 0.625, 0.875, 0.2143], ["Si", 0.875, 0.625, 0.2143], ["Si", 0.0, 0.25, 0.1714], ["Si", 0.25, 0.0, 0.1714], ["Si", 0.0, 0.75, 0.1714], ["Si", 0.25, 0.5, 0.1714], ["Si", 0.5, 0.25, 0.1714], ["Si", 0.75, 0.0, 0.1714], ["Si", 0.5, 0.75, 0.1714], ["Si", 0.75, 0.5, 0.1714], ["Si", 0.125, 0.125, 0.1286], ["Si", 0.375, 0.375, 0.1286], ["Si", 0.125, 0.625, 0.1286], ["Si", 0.375, 0.875, 0.1286], ["Si", 0.625, 0.125, 0.1286], ["Si", 0.875, 0.375, 0.1286], ["Si", 0.625, 0.625, 0.1286], ["Si", 0.875, 0.875, 0.1286], ["Si", 0.9995, 0.0022, 0.0859], ["Si", 0.2464, 0.2504, 0.0831], ["Si", 0.0131, 0.4892, 0.0862], ["Si", 0.2479, 0.7474, 0.0873], ["Si", 0.511, 0.993, 0.0846], ["Si", 0.7479, 0.2487, 0.0843], ["Si", 0.5022, 0.5019, 0.087], ["Si", 0.7492, 0.7468, 0.0843], ["Si", 0.1215, 0.3716, 0.0333], ["Si", 0.3869, 0.1257, 0.046], ["Si", 0.13, 0.8795, 0.0447], ["Si", 0.3694, 0.6193, 0.0459], ["Si", 0.6317, 0.3886, 0.0427], ["Si", 0.873, 0.1194, 0.0406], ["Si", 0.6264, 0.8638, 0.035], ["Si", 0.8838, 0.6129, 0.0487], ["Si", 0.9578, 0.2616, 0.9925], ["Si", 0.2816, 0.9819, 0.0058], ["Si", 0.9984, 0.7489, 0.0084], ["Si", 0.2853, 0.4775, 0.9954], ["Si", 0.494, 0.2698, 0.0039], ["Si", 0.7892, 0.9629, 0.9947], ["Si", 0.4621, 0.7577, 0.9995], ["Si", 0.7846, 0.4877, 0.9983], ["N", 0.93, 0.5209, 0.4781], ["O", 0.1751, 0.5941, 0.5187], ["N", 0.9226, 0.7682, 0.6764], ["O", 0.7995, 0.6802, 0.7273], ["N", 0.0594, 0.8693, 0.6281], ["Al", 0.7074, 0.3165, 0.9343], ["O", 0.78, 0.0284, 0.945], ["N", 0.1703, 0.1177, 0.5282], ["O", 0.6842, 0.5388, 0.5381], ["Al", 0.6103, 0.5913, 0.9332], ["O", 0.4506, 0.6231, 0.5575], ["B", 0.2153, 0.6342, 0.6216], ["N", 0.7521, 0.5986, 0.9621], ["O", 0.3607, 0.4422, 0.7697], ["B", 0.5262, 0.7515, 0.7361], ["O", 0.3515, 0.7124, 0.9017], ["N", 0.8314, 0.7355, 0.888], ["N", 0.2818, 0.005, 0.5917], ["Al", 0.2533, 0.7939, 0.7888], ["Al", 0.9848, 0.1723, 0.8155], ["Al", 0.3711, 0.4353, 0.6518], ["B", 0.0658, 0.4351, 0.8311], ["N", 0.3598, 0.0367, 0.6956], ["N", 0.9208, 0.6392, 0.552], ["B", 0.979, 0.9685, 0.7412], ["Al", 0.9936, 0.8686, 0.8051], ["N", 0.5328, 0.1174, 0.6493], ["Al", 0.1738, 0.8624, 0.5883], ["B", 0.624, 0.1793, 0.7559], ["B", 0.4653, 0.0174, 0.6657], ["Al", 0.4275, 0.8961, 0.5954], ["N", 0.0209, 0.1603, 0.9536], ["Al", 0.5801, 0.4821, 0.8585], ["N", 0.1053, 0.177, 0.6674], ["Al", 0.0289, 0.5177, 0.524], ["B", 0.7297, 0.9133, 0.8226], ["B", 0.8975, 0.7629, 0.721], ["B", 0.7437, 0.6692, 0.8609], ["N", 0.4035, 0.8236, 0.8234], ["O", 0.4233, 0.5332, 0.8482], ["N", 0.187, 0.7894, 0.4767], ["N", 0.5749, 0.7099, 0.6926], ["Al", 0.1771, 0.2903, 0.7041], ["B", 0.8744, 0.5229, 0.8135], ["Al", 0.369, 0.1794, 0.7286], ["Al", 0.3676, 0.9617, 0.9288], ["N", 0.2983, 0.2724, 0.8271], ["N", 0.5209, 0.243, 0.7367], ["N", 0.0852, 0.3219, 0.8033], ["N", 0.0912, 0.3833, 0.5486], ["N", 0.2445, 0.0637, 0.9595], ["Al", 0.8271, 0.2532, 0.5423], ["O", 0.6176, 0.6114, 0.4416], ["B", 0.0006, 0.3785, 0.5808], ["O", 0.5798, 0.0888, 0.4384], ["N", 0.4766, 0.8939, 0.6491], ["B", 0.2251, 0.1145, 0.571], ["O", 0.6105, 0.5036, 0.7405], ["Al", 0.9349, 0.0676, 0.9116], ["N", 0.9305, 0.1008, 0.5421], ["B", 0.8868, 0.8473, 0.8766], ["N", 0.963, 0.0281, 0.7026], ["O", 0.3675, 0.548, 0.6924], ["Al", 0.5361, 0.5451, 0.692], ["Al", 0.0031, 0.3892, 0.7525], ["B", 0.0376, 0.7579, 0.6497], ["N", 0.2758, 0.944, 0.8797], ["N", 0.6157, 0.3774, 0.8177], ["O", 0.7306, 0.1906, 0.7316], ["B", 0.3554, 0.6248, 0.5834], ["O", 0.5806, 0.9218, 0.5765], ["N", 0.5395, 0.4215, 0.6536], ["N", 0.7772, 0.9593, 0.629], ["N", 0.105, 0.6408, 0.6445], ["O", 0.1228, 0.6768, 0.895], ["N", 0.9862, 0.9109, 0.8976], ["N", 0.7641, 0.2526, 0.4858], ["N", 0.2485, 0.5798, 0.9526], ["Al", 0.3084, 0.447, 0.8242], ["B", 0.9987, 0.1533, 0.6971], ["N", 0.4224, 0.0602, 0.832], ["N", 0.2978, 0.277, 0.4774], ["Al", 0.6574, 0.0621, 0.614], ["N", 0.8414, 0.354, 0.971], ["N", 0.5796, 0.2187, 0.96], ["N", 0.0296, 0.6705, 0.9624], ["O", 0.9492, 0.1545, 0.8667], ["N", 0.0448, 0.0313, 0.783], ["B", 0.7758, 0.8585, 0.5039], ["B", 0.3429, 0.9346, 0.7262], ["O", 0.4235, 0.2255, 0.8863], ["B", 0.2087, 0.1782, 0.4896], ["N", 0.5721, 0.7265, 0.7765], ["N", 0.949, 0.2458, 0.7255], ["Al", 0.2723, 0.1231, 0.6476], ["Al", 0.7042, 0.6176, 0.7688], ["O", 0.8439, 0.2298, 0.7941], ["Al", 0.5255, 0.5079, 0.5295], ["N", 0.3895, 0.8997, 0.4422], ["Al", 0.8689, 0.7013, 0.9425], ["N", 0.0431, 0.3646, 0.6258], ["B", 0.8501, 0.9979, 0.5317], ["N", 0.2481, 0.9426, 0.758], ["N", 0.7824, 0.6125, 0.8212], ["Al", 0.7805, 0.6724, 0.666], ["B", 0.3802, 0.1881, 0.8484], ["B", 0.9513, 0.7661, 0.5486], ["N", 0.9489, 0.8436, 0.7513], ["N", 0.476, 0.6496, 0.96], ["O", 0.9465, 0.4649, 0.8438], ["B", 0.3589, 0.6462, 0.9378], ["N", 0.4681, 0.4488, 0.478], ["O", 0.3863, 0.3785, 0.5412], ["B", 0.0998, 0.8722, 0.496], ["Al", 0.137, 0.8517, 0.8826], ["B", 0.1611, 0.7117, 0.5117], ["N", 0.1491, 0.1493, 0.4486], ["N", 0.6888, 0.1907, 0.5764], ["N", 0.1206, 0.7697, 0.8287], ["B", 0.8398, 0.2172, 0.7496], ["B", 0.1328, 0.6334, 0.939], ["N", 0.2902, 0.734, 0.599], ["N", 0.8504, 0.8593, 0.5461], ["N", 0.3319, 0.2795, 0.6793], ["B", 0.2054, 0.257, 0.7963], ["N", 0.6261, 0.1287, 0.797], ["Al", 0.4668, 0.3208, 0.9276], ["B", 0.4914, 0.8123, 0.6819], ["Al", 0.6292, 0.0903, 0.9258], ["O", 0.7065, 0.2016, 0.8886], ["N", 0.2895, 0.5206, 0.6071], ["Al", 0.2621, 0.5355, 0.7336], ["N", 0.2177, 0.2217, 0.6004], ["B", 0.1101, 0.2567, 0.6292], ["N", 0.3679, 0.8732, 0.9805], ["O", 0.8908, 0.4874, 0.7718], ["N", 0.8723, 0.3932, 0.571], ["N", 0.1596, 0.5241, 0.8363], ["N", 0.767, 0.7527, 0.4792], ["B", 0.1368, 0.1183, 0.956], ["Al", 0.7023, 0.2412, 0.8318], ["Al", 0.7252, 0.8438, 0.5916], ["O", 0.8813, 0.8387, 0.9837], ["Al", 0.8075, 0.5444, 0.5886], ["N", 0.1182, 0.4464, 0.7143], ["B", 0.5962, 0.1816, 0.55], ["O", 0.5299, 0.157, 0.5182], ["Al", 0.5251, 0.3921, 0.7698], ["Al", 0.0194, 0.4972, 0.6602], ["N", 0.3858, 0.3644, 0.977], ["B", 0.3643, 0.9452, 0.8471], ["Al", 0.6613, 0.1174, 0.4828], ["N", 0.5937, 0.4291, 0.9133], ["B", 0.3821, 0.3627, 0.4964], ["O", 0.8596, 0.5352, 0.6495], ["B", 0.5437, 0.0447, 0.8159], ["B", 0.5271, 0.8201, 0.8043], ["O", 0.5214, 0.9821, 0.9162], ["B", 0.0408, 0.0725, 0.5208], ["N", 0.4332, 0.8379, 0.7231], ["N", 0.0324, 0.9768, 0.4849], ["B", 0.1323, 0.6485, 0.8513], ["N", 0.8452, 0.9002, 0.8341], ["O", 0.2422, 0.6667, 0.7597], ["N", 0.6163, 0.6509, 0.8745], ["O", 0.729, 0.6896, 0.6119], ["Al", 0.9216, 0.9353, 0.6543], ["Al", 0.4525, 0.6914, 0.8613], ["N", 0.6059, 0.9202, 0.8177], ["Al", 0.5268, 0.2692, 0.6746], ["B", 0.1718, 0.0477, 0.7653], ["Al", 0.8068, 0.6029, 0.5058], ["Al", 0.2423, 0.3811, 0.5704], ["N", 0.7511, 0.9873, 0.502], ["N", 0.2175, 0.1801, 0.7568], ["N", 0.0837, 0.8059, 0.5382]]}, "definitions": "The barrier for holes is the channel's valence edge less the insulator's, and that for electrons is the insulator's conduction edge less the channel's. By our own rule, the glass's valence edge passes over one filled level for every 20 anions, which in oxides usually puts it 0.2 to 0.7 eV under the highest, and with nitrogen can put it further. Its conduction edge passes over up to as many empty levels that are spread over fewer than ten atoms.", "run_times": ["r²SCAN and HSE06 on the channel's crystal in our DFT code (8 atoms): 26 s on 16 vCPUs (Intel Xeon).", "melt, quench and vibrations of the glass with PET-MAD, 6 runs (139 atoms): 1,760 to 4,435 s each on 4 vCPUs (AMD EPYC, Intel Xeon).", "r²SCAN relaxation of the glass in our DFT code, 6 runs (139 atoms): 171 to 433 s each on 16 vCPUs (AMD EPYC, Intel Xeon).", "levels of the glass in our DFT code, once with HSE06 and twice with dielectric-dependent PBE0, 6 runs (139 atoms): 123 to 656 s each on 16 vCPUs (AMD EPYC, Intel Xeon).", "melt and quench of the insulator on the channel with PET-MAD, 10 runs (264 atoms): 1,373 to 1,702 s each on 16 vCPUs (AMD EPYC, Intel Xeon).", "r²SCAN relaxation of the stack in our DFT code, 10 runs (264 atoms): 94 to 337 s each on 16 vCPUs (AMD EPYC, Intel Xeon)."]}